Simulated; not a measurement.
{"formula": "TiSiTe3", "space_group": "R-3", "property": "band gap", "method": {"name": "HSE06, without phonons or spin–orbit coupling, but for the values that name the coupling", "program": "dft", "known_error": "In our tests on 44 magnetic insulators of 3d metals, HSE06 missed the measured gap, mostly an edge of absorption, by 0.7 eV on average, and was usually too wide."}, "notes": ["Whether the gap is direct is judged in the zone of the magnetic cell, which is twice as large as the crystal's primitive cell and folds its bands.", "HSE06 can hold up moments and open a false gap in a compound that is really a metal, as many with one d electron or a mixed valence are.", "That is with the moments along c, and is only an estimate, since a magnet's band edges may be other states in the two methods.", "The remaining notes are on the crystal's structure and ground state.", "r²SCAN+rVV10 can choose the wrong magnetic order, or give one to a crystal that really has none."], "caution": "The crystal's structure or ground state is in some doubt; see the notes after the results.", "values": {"band_gap_eV": 1.1, "gap_type": "indirect", "least_direct_gap_eV": 1.41, "band_gap_with_spin_orbit_eV": 1.1, "sizes_of_the_largest_moments_within_atomic_spheres_μB": {"Ti": 0.89}}, "structure": {"cell": {"a": 6.86, "c": 21.079}, "sites": [["Ti", "6c", 0, 0, 0.1662], ["Si", "6c", 0, 0, 0.4458], ["Te", "18f", 0.0011, 0.3542, 0.4147]], "relaxed_in": "r²SCAN+rVV10", "starting_structure": "a calculated one from the Alexandria database"}, "ground_state": {"method": "r²SCAN+rVV10", "program": "dft", "energy_above_hull_meV_per_atom": 31, "band_gap_eV": 0.31, "band_gap_with_spin_orbit_eV": 0.3, "magnetic_order": "antiferromagnetic", "kind_of_order_is_decided_in_this_method": false}, "notes_on_the_results": {"notes": ["Spin–orbit coupling doesn't change the gap in r²SCAN+rVV10 on this structure, and so is taken not to change HSE06's.", "The coupling changes the ground state's gap, and its direct gaps on average, by so little that the bands are taken not to be inverted by it.", "The remaining notes are on the crystal's structure and ground state.", "The magnetic order is undecided, since the states that were compared may fill their orbitals differently.", "In its magnetic order, a distortion strains the crystal by up to 0.7% and shifts atoms by up to 0.06 Å, which is averaged out in the structure that is given."]}, "run_times": {"this_property": ["HSE06 single point with band energies (20 atoms, 18 k-points, bands at 14 k-points, spin-polarised): 3.8 min on 32 vCPUs (AMD EPYC)."]}}